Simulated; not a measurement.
{"formula": "La2Hf2O7", "space_group": "Fd-3m", "property": "the electronic and static permittivities, Born charges and optical vibrations at Γ", "method": {"name": "the dielectric response, starting from the crystal as relaxed in r²SCANh", "program": "our DFT code", "run_in": "r²SCANh", "by_quantity": ["birefringence: r²SCANh, of the electrons alone, at long wavelengths; in size", "refractive index: r²SCANh, of the electrons alone, at long wavelengths"], "in_general": "Perturbation theory gives the electronic permittivity and, except in most magnets, the Born charges. Where it can't take the ground state's functional, another stands in. Harmonic vibrations give the ions' part. Against measurements, r²SCAN's electronic permittivity was typically 5% off (HSE06's 2%), at worst 31% high or 66% low, and the top frequency 3%. Across 120 crystals, r²SCAN's static permittivity was typically 4% off below 20, and 21% above. Our DFT code gives the electrons' response and force constants. A repeat uses VASP. Our own scripts take slopes where runs give only forces or Berry phases, impose symmetry and sum rules, find the modes, and apply Gonze and Lee's formulas.", "caveats": ["Our DFT code calculated the response to a field and the vibrations at Γ by perturbation theory in r²SCANh, for the relaxed crystal. The force constants come from a coarser k-mesh than usual, and are corrected by the change that r²SCAN shows between the two. The field's k-mesh was a little too coarse. So the response is corrected by two thirds of the change that r²SCAN shows from that mesh to a converged one, since HSE06's electronic permittivity changed by about that share in our tests.", "Those differ slightly, which adds to the error of any difference between the runs, and can by itself fail a check."]}, "values": {"electronic_permittivity": 4.11, "static_permittivity": 25.6, "refractive_index": 2.026, "birefringence": 0, "lowest_optical_vibration_at_Γ_in_cm⁻¹": 53, "highest_vibration_at_Γ_without_the_longitudinal_shift_in_cm⁻¹": 765, "highest_vibration_at_Γ_with_the_longitudinal_shift_in_cm⁻¹": 765}, "structure": {"origin_choice": 2, "cell": {"a": 10.758}, "sites": [["La", "16c", 0, 0, 0], ["Hf", "16d", 0.5, 0.5, 0.5], ["O", "8a", 0.125, 0.125, 0.125], ["O", "48f", 0.42, 0.125, 0.125]], "relaxed_in": "r²SCANh", "starting_structure": "a calculated one from the Materials Project"}, "notes_on_the_results": {"notes": ["Our DFT code calculated the response to a field and the vibrations at Γ by perturbation theory in r²SCANh, for the relaxed crystal. The force constants come from a coarser k-mesh than usual, and are corrected by the change that r²SCAN shows between the two. The field's k-mesh was a little too coarse. So the response is corrected by two thirds of the change that r²SCAN shows from that mesh to a converged one, since HSE06's electronic permittivity changed by about that share in our tests. Uncorrected, its mean is 4.05.", "Electronic permittivity ε∞, with the ions held: 4.11. Well below the gap and above the vibrations, the mean gives a refractive index of 2.026.", "Born charges in e, as means over directions: La +4.10, Hf +5.36 (principal values +4.69, +5.69 and +5.69), O1 −2.80, O2 −2.68 (principal values −3.72, −2.40 and −1.93).", "Static permittivity, with the ions free and the cell held: 25.6. Of the 21.5 that the ions add to the mean, 8.94 comes from the vibration at 294 cm⁻¹ (kinetic energy 56% O, 32% Hf and 12% La), 5.80 from that at 169 cm⁻¹ (61% Hf, 28% O and 11% La) and 3.74 from that at 136 cm⁻¹ (84% La). The lowest vibration that adds 0.1 or more is at 88 cm⁻¹ (48% Hf and 47% La), and adds 1.85. The polar vibrations' mean frequency, weighted by what each adds and taken over inverse squares, is 169 cm⁻¹.", "Optical vibrations at Γ, without the longitudinal shift, run from 53 to 765 cm⁻¹, and number 63. The lowest one's kinetic energy is 98% La, and the highest one's 100% O. With the field that a long polar wave brings, the polar vibrations reach 657 cm⁻¹ at most, so the highest frequency is still the 765 of one that isn't polar."]}, "run_times": {"this_calculation": ["Our DFT code, r²SCANh DFPT Γ-point phonons with their ground state (22 atoms, 16 k-points): 11 min on 16 vCPUs (AMD EPYC).", "Our DFT code, r²SCAN DFPT Γ-point phonons with their ground state, 2 runs (22 atoms): 24 s (16 k-points) and 46 s (3×3×3 k-mesh) on 16 vCPUs (AMD EPYC).", "Our DFT code, r²SCANh single point (22 atoms, 2×2×2 k-mesh): 8 s on 16 vCPUs (AMD EPYC).", "Our DFT code, r²SCANh DFPT permittivity and Born charges with their ground state (22 atoms, 2×2×2 k-mesh): 1.8 min on 16 vCPUs (Intel Xeon).", "Our DFT code, r²SCAN DFPT permittivity and Born charges with their ground state (22 atoms, 2×2×2 k-mesh): 89 s on 4 vCPUs (Intel Xeon).", "Our DFT code, r²SCAN DFPT permittivity and Born charges with their ground state (22 atoms, 3×3×3 k-mesh, further k-points of its own for the field's response): 11 s on 16 vCPUs (Intel Xeon).", "Together these used 3.9 vCPU-hours."]}}